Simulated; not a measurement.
{"formula": "MnPd9Cu2", "space_group": "P4/mmm", "property": "magnetocrystalline anisotropy and orbital moments", "method": {"name": "r²SCAN with spin–orbit coupling, in the projected form, by second variation, summed by tetrahedra", "program": "dft", "known_error": "On 20 ferromagnetic metals in our tests, given their measured structures and orders, it had the measured easy direction for 16 and the anisotropy constant within a factor of two for 10, but another order can reverse its sign. r²SCAN has no unique form for spins that can tilt. On 60 random magnets with small cells, in the DFT code but with smearing, older PAW data and coarser k-meshes, the spin–orbit part in its multicollinear form, which we trust less, differed from the projected form's by a median of 21%, and had the other sign for 6. In the projected form, second variation came within 10% of self-consistent runs for 56 of the 58 of those that had both."}, "notes": ["The anisotropy is for 0 K, and includes the dipolar energy. We haven't tested the orbital moments against measurements.", "An element's sites are numbered as they come in the structure.", "The remaining notes are on the crystal's structure and ground state.", "r²SCAN can give a metal moments that are too large, or that the real one lacks, and can choose the wrong order."], "structure": {"cell": {"a": 3.867, "c": 11.538}, "sites": [["Mn", "1a", 0, 0, 0], ["Pd", "1c", 0.5, 0.5, 0], ["Pd", "2e", 0, 0.5, 0.5], ["Pd", "2h", 0.5, 0.5, 0.3348], ["Pd", "4i", 0, 0.5, 0.17], ["Cu", "2g", 0, 0, 0.3361]], "relaxed_in": "r²SCAN", "starting_structure": "a calculated one from the Alexandria database"}, "values": {"anisotropy_constant_MJ_per_m3": -0.11, "anisotropy_energy_meV_per_magnetic_atom": -0.12, "easy_plane_at_right_angles_to": "c", "direction_is_clear_of_the_k_point_error": true, "field_that_turns_it_out_of_the_plane_T": 0.65, "spin_magnetisation_T": 0.41, "orbital_moments_μB": {"spins along c": {"Mn": 0.013, "Pd1": 0.018, "Pd2": 0.018, "Pd3": 0.019, "Pd4": 0.018}, "spins along a": {"Mn": 0.015, "Pd1": 0.018, "Pd2": 0.017, "Pd3": 0.02, "Pd4": 0.019}}}, "ground_state": {"method": "r²SCAN", "program": "dft", "energy_above_hull_meV_per_atom": 11, "magnetic_order": "ferromagnetic"}, "notes_on_the_results": {"notes": ["Spin–orbit coupling is added to the collinear state by second variation. In r²SCAN the spin moments within atomic spheres are Mn 4.17, Pd1 0.26, Pd2 0.18, Pd3 0.19, Pd4 0.23 μB.", "The spins lie in the plane at right angles to c. Along c they cost 0.115 meV per magnetic atom more, so K = −0.107 MJ/m³, to within about 0.053 from the k-points and how they are summed.", "In meV per magnetic atom, the energy along a less that along c is made of −0.022 from spin–orbit coupling in second variation with smearing, −0.013 from removing the smearing and −0.080 from the dipolar fields between the atoms (without a sample's shape). Half the change in each element's spin–orbit energy is Mn −0.022, Pd −0.010, Cu +0.011. That splits what two elements cause together equally between them, and would add up to the first part if second order were exact. The shares leave out what removing the smearing adds, so they are at best a rough guide to which element causes the anisotropy.", "Orbital moments are means over a site's atoms, projected on orthogonalised (Löwdin) atomic orbitals, in second variation, and positive where parallel to the atom's spin.", "As a magnet it has no easy axis, and so no magnetic hardness.", "The dipolar part is summed over the spin density of the run without spin–orbit coupling. It leaves out each atom's field on itself, taking an atom to be all the points that lie nearest to it.", "In its projected form, r²SCAN sees the spin density only along the direction that is being tested, so a tilt of the spins away from that direction has no exchange field.", "The finest k-mesh has 2,304 points. The directions' energies are summed on it by tetrahedra, which have no smearing but converge more slowly with the k-mesh. The density, the spin and orbital moments and the elements' shares have a Gaussian smearing of 0.1 eV. The PAW data and the cutoff, of 528 eV, are the defaults of the DFT code."]}, "run_times": {"this_property": ["r²SCAN single point (12 atoms, 288 k-points, spin-polarised): 21 s on 8 vCPUs (Intel Xeon).", "NumPy and SciPy, dipolar sum over the spin density: 4 s on 8 vCPUs (Intel Xeon).", "r²SCAN single point with force-theorem magnetic anisotropy, continued from the converged state (12 atoms, 288 k-points, 2,304-point k-mesh for the non-self-consistent bands, spin-polarised): 2.8 min on 8 vCPUs (Intel Xeon).", "Together these used 25 vCPU-minutes."]}}